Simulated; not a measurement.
{"formula": "BiScIrO6", "space_group": "P-31c", "property": "effective masses", "method": {"name": "r²SCAN without spin–orbit coupling or phonons, as the bare bands' conductivity masses, averaged over each edge's carriers at 300 K", "program": "The DFT code and BoltzTraP2 26.3.1", "known_error": "Our tests don't cover masses that fail their checks, or that are from a gap under 0.1 eV."}, "notes": ["The remaining notes are on the crystal's structure and ground state.", "The magnetic orders were compared without spin–orbit coupling, which is strong on Ir, and can change which is lowest.", "r²SCAN can choose the wrong magnetic order, or give one to a crystal that really has none."], "caution": "Some of these results are doubtful; see the notes after them.", "values": {"electron_mass_mₑ": null, "hole_mass_mₑ": null}, "structure": {"cell": {"a": 5.291, "c": 9.725}, "sites": [["Bi", "2b", 0, 0, 0], ["Sc", "2c", "1/3", "2/3", 0.25], ["Ir", "2d", "2/3", "1/3", 0.25], ["O", "12i", 0.0223, 0.3736, 0.6384]], "relaxed_in": "r²SCAN", "starting_structure": "a calculated one from the Alexandria database"}, "ground_state": {"method": "r²SCAN", "program": "dft", "energy_above_hull_meV_per_atom": 39, "magnetic_order": "antiferromagnetic"}, "notes_on_the_results": {"notes": ["Carrier masses, by BoltzTraP2 on the DFT code's bands in r²SCAN without spin–orbit coupling, whose gap is 0.06 eV. They are averaged over the carriers in all of a band edge's valleys at 300 K, with one relaxation time, and over magnetic domains. The figures in these notes are only a guide, and aren't given as values.", "Electrons: 1.44 mₑ in the ab plane and 1.09 along c, with a harmonic mean of 1.30. Their density-of-states mass, with all bands and valleys, is 1.36 mₑ. At the edge's own wavevector, the next band of its spin lies 0.40 eV higher. Among the states within 0.1 eV of the edge, that vertical distance falls to about 0.18 eV.", "Holes: 0.84 mₑ in the ab plane and 0.62 along c, with a harmonic mean of 0.75. Their density-of-states mass, with all bands and valleys, is 0.71 mₑ. At the edge's own wavevector, the next band of its spin lies 0.51 eV lower. Among the states within 0.1 eV of the edge, that vertical distance falls to about 0.37 eV.", "The magnetic cell is twice as large as the crystal's primitive cell. That folds the bands, so the next band can be the same one, brought from another wavevector.", "With a gap under 0.1 eV the masses are unsure, since a slight error in the levels could close it, or change a light mass greatly.", "The remaining notes are on the crystal's structure and ground state.", "Without a U, the gap in r²SCAN of a compound with moments on an open d shell can be several times too narrow."]}, "run_times": {"this_property": ["r²SCAN single point with band energies, 6 runs (36 atoms, 180 k-points, spin-polarised): from 47 s (bands at 5 k-points) to 4.9 min (bands at 253 k-points) on 16 vCPUs, summing to 14 min.", "BoltzTraP2, band interpolation and Boltzmann transport (36 atoms, 14 bands, 519 irreducible k-points): 15 s on 4 vCPUs (Intel Xeon).", "Together these used 3.6 vCPU-hours."]}}